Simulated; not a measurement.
{"formula": "Sr2GeO4", "space_group": "Pna2_1", "property": "band gap under pressure", "method": {"name": "r²SCAN, from cells of slightly less and more volume with the shape and atoms relaxed, at 0 K", "program": "dft", "known_error": "In our tests of r²SCAN on nine mostly stiff crystals without moments, the gap's dE/d ln V was on average 1.0 eV from the measured one and its dE/dP 7 meV per GPa, though a soft crystal's error per GPa can be many times that."}, "notes": ["The remaining notes are on the crystal's structure and ground state.", "The gap in r²SCAN is typically 20 to 30% too narrow, by our tests."], "structure": {"cell": {"a": 14.306, "b": 5.877, "c": 9.936}, "sites": [["Sr", "4a", 0.0442, 0.2237, 0], ["Sr", "4a", 0.1209, 0.203, 0.3672], ["Sr", "4a", 0.1286, 0.728, 0.7721], ["Sr", "4a", 0.2035, 0.7088, 0.142], ["Ge", "4a", 0.0207, 0.2723, 0.6536], ["Ge", "4a", 0.2355, 0.7188, 0.486], ["O", "4a", 0.005, 0.0458, 0.7651], ["O", "4a", 0.0301, 0.4782, 0.2221], ["O", "4a", 0.0433, 0.7865, 0.0051], ["O", "4a", 0.1232, 0.82, 0.5186], ["O", "4a", 0.1364, 0.3313, 0.6134], ["O", "4a", 0.2025, 0.1444, 0.135], ["O", "4a", 0.2038, 0.4652, 0.9305], ["O", "4a", 0.2478, 0.5074, 0.3624]], "relaxed_in": "r²SCAN", "starting_structure": "a calculated one from the Materials Project"}, "values": {"gap_slope_with_pressure_meV_per_GPa": 69.6, "gap_slope_with_log_volume_eV": -5.89, "least_direct_gap_slope_with_log_volume_eV": -5.89, "hydrostatic_bulk_modulus_GPa": 84.5}, "ground_state": {"method": "r²SCAN", "program": "dft", "energy_above_hull_meV_per_atom": 0, "band_gap_eV": 4.45, "magnetic_order": "none"}, "notes_on_the_results": {"notes": ["With 2% less and more volume (steps of 0.02 in ln V), and the shape and atoms relaxed, the pressure changes by +1.78 and −1.60 GPa, which is a bulk modulus of 84.5 GPa. Each 1% of volume changes a by 0.34%, b by 0.36% and c by 0.31%.", "The r²SCAN gap changes by +118 meV when squeezed and by −117 meV when stretched, so dE/d ln V is −5.89 eV and dE/dP is 69.6 meV per GPa.", "The gap stays direct, so the least direct gap has nearly the same slope."]}, "run_times": {"this_property": ["r²SCAN relaxation in a fixed cell, 6 runs (56 atoms, 48 k-points): from 75 s (3 steps) to 3.7 min (4 steps) on 16 vCPUs (AMD EPYC), summing to 12 min.", "r²SCAN single point with band energies, 3 runs (56 atoms, 12 k-points, bands at 36 k-points): 64 to 79 s each on 16 vCPUs (AMD EPYC), summing to 3.5 min.", "Together these used 4.0 vCPU-hours."]}}